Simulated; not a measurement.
{"formula": "ErVO4", "space_group": "I4_1/amd", "property": "the elastic constants, and the bulk, shear and Young's moduli", "method": {"name": "small strains, starting from the crystal as relaxed in MS2", "program": "VASP 6.6.1", "run_in": "MS2", "as_run": ["VASP strained the relaxed crystal, in MS2."], "in_general": "The cell is strained slightly along each independent direction, its atoms are relaxed, and the elastic constants are read from the stresses, in the ground state's own method and magnetic order. The moduli are Hill's means for a dense polycrystal at 0 K. They say how a perfect crystal gives at first, and nothing of when it yields or breaks. Our DFT code, VASP or ABINIT gives the forces and stresses, and our own scripts fit the constants to them. Outside our DFT code they also relax the atoms, and they correct VASP's stress for its cutoff.", "caveats": ["Our PAW files hold the 4f electrons of Er in the core, as those of a trivalent ion, so its 4f moments and levels are left out unless a method treats that shell by name."]}, "notes": ["VASP strained the relaxed crystal, in MS2."], "caution": "Some of these results are doubtful; see the notes after them.", "values": {"bulk_modulus_in_GPa": 147, "shear_modulus_in_GPa": 54, "Young's_modulus_in_GPa": 144}, "structure": {"origin_choice": 2, "cell": {"a": 7.052, "c": 6.218}, "sites": [["Er", "4a", 0, 0.75, 0.125], ["V", "4b", 0, 0.25, 0.375], ["O", "16h", 0, 0.064, 0.1993]], "relaxed_in": "MS2", "starting_structure": "a measured one from the Crystallography Open Database"}, "notes_on_the_results": {"notes": ["Elastic constants in GPa (atoms relaxed under strains of about 1%, x along a and y in the plane of a and b): C₁₁ = 259, C₁₂ = 58.3, C₁₃ = 97.0, C₃₃ = 323, C₄₄ = 47.7, C₆₆ = 20.9.", "A polycrystal, by Hill's mean: bulk modulus 147 GPa, shear modulus 53.9 GPa, Young's modulus 144 GPa, Poisson's ratio 0.34. The crystal is so anisotropic that the mean is only a rough guide, since Reuss's and Voigt's bounds put the shear modulus between 45.2 and 62.5 GPa."]}, "run_times": {"this_calculation": ["The learned potential PET-OMat, finite-difference Hessian to precondition DFT's relaxation, 4 runs (12 atoms): 7 to 8 s each on 4 vCPUs (AMD EPYC), summing to 29 s.", "VASP, MS2 relaxation in a fixed cell for the elastic constants, 4 runs (12 atoms, 5×5×5 k-mesh): from 6.2 min (3 steps) to 15 min (6 steps) on 16 vCPUs (AMD EPYC), summing to 43 min.", "Together these used 11 vCPU-hours."]}}